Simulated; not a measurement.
{"formula": "Rb3AcNp2S6", "space_group": "C2/m", "property": "band gap", "method": {"name": "HSE06, without phonons or spin–orbit coupling", "program": "dft", "known_error": "We have no test on such magnets, and in our tests on four magnetic dioxides of actinides HSE06 missed the measured gap by 0.3 eV on average."}, "notes": ["The least direct gap is taken within one spin.", "Spin–orbit coupling, which is left out, splits a partly filled f shell, and may change this gap markedly.", "Coordinates of k are in the reciprocal axes of the conventional cell.", "The remaining notes are on the crystal's structure and ground state.", "A partly filled 5f shell has several states in r²SCAN, and a calculation can end in one that is up to 0.1 eV per atom above the lowest, with another gap and another ranking of the magnetic orders.", "The ground state's moments on neptunium are the spins alone, without the orbital moments that spin–orbit coupling brings. The real moments on neptunium, and their order, may be quite different, or they may vanish.", "r²SCAN puts the filled 5f levels of neptunium too high and the empty ones too low, so the real gap may be much wider than r²SCAN's.", "r²SCAN+rVV10 can choose the wrong magnetic order, or give one to a crystal that really has none."], "caution": "The crystal's structure or ground state is in some doubt; see the notes after the results.", "values": {"band_gap_eV": 1.71, "gap_type": "indirect", "valence_top_at": "Γ", "conduction_bottom_at": "zone-boundary point k = (0, 1, 0)", "least_direct_gap_eV": 1.96, "least_direct_gap_at": "zone-boundary point k = (0, 1, 0)", "band_gap_with_spin_orbit_eV": null}, "structure": {"cell": {"a": 7.385, "b": 12.791, "c": 7.992, "beta": 107.97}, "sites": [["Rb", "2a", 0, 0, 0], ["Rb", "4g", 0, 0.3353, 0], ["Ac", "2d", 0, 0.5, 0.5], ["Np", "4h", 0, 0.1668, 0.5], ["S", "4i", 0.2198, 0, 0.6996], ["S", "8j", 0.2402, 0.3266, 0.7001]], "relaxed_in": "r²SCAN+rVV10", "starting_structure": "a calculated one from the Alexandria database"}, "ground_state": {"method": "r²SCAN+rVV10", "program": "dft", "energy_above_hull_meV_per_atom": 5, "band_gap_eV": 0.81, "band_gap_with_spin_orbit_eV": 0.61, "magnetic_order": "ferromagnetic", "kind_of_order_is_decided_in_this_method": false}, "notes_on_the_results": {"notes": ["Both edges belong to the majority spin.", "HSE06 with spin–orbit coupling isn't set up here for magnets. The change that the coupling makes in r²SCAN+rVV10 would leave a gap of 1.50 eV, but what it does to this partly filled shell there needn't hold in HSE06.", "The remaining notes are on the crystal's structure and ground state.", "The magnetic order is undecided, since the lowest states are too close to rank with confidence.", "The gap depends on the order: in r²SCAN+rVV10 and on the same k-points, another state, with opposed spins and no net moment, has a gap that is 0.13 eV wider.", "A run with spin–orbit coupling can settle in several states, so it was started both afresh and from the saved density of a run without the coupling. The start from the density gives the values with the coupling, since it ended 181 meV per Np atom below the fresh start, which had a gap of 0.22 eV. These starts can't rule out a still lower state. Each run that read the density was on the DFT code, and its time includes a repeat of the run that saved it."]}, "run_times": {"this_property": ["HSE06 single point with band energies, 2 runs (12 atoms, 3×3×3 k-mesh, bands at 6 k-points, spin-polarised): 5.2 to 8.7 min each on 32 vCPUs (Intel Xeon).", "PBEsol+U single point, 2 runs (12 atoms, 8 k-points, spin-polarised): 24 s to 3.8 min each on 4 vCPUs (Intel Xeon).", "PBEsol+U search for the lowest filling of the orbitals (12 atoms, 8 k-points, spin-polarised, light settings): 87 s on 4 vCPUs (Intel Xeon).", "Together these used 7.8 vCPU-hours."]}}